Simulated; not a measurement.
{"material": "amorphous SiO₂/largely crystalline HfO₂ with an oxide layer of 75% Pm and 25% W", "family": "dipole layers between amorphous silica and largely crystalline hafnia", "design": {"dopant": "W", "codopant": "Pm", "share": 75}, "added_cations_1e14_per_cm2": {"Pm": 5.44, "W": 1.81}, "method": "Learned potentials made this structure. NEP89 quenched the two films, and PET-MAD relaxed them, and then, with every mass set to 25 u, melted the middle of the stack at 5000 K, held it at 3200 K for 4.5 ps, cooled it to 1400 K in 9 ps and then to 100 K, and relaxed it. r²SCAN in our DFT code at 500 eV (PAW, Γ point, dipole correction) then relaxed it for up to 12 steps, towards 0.12 eV/Å. Atoms tagged 0 stayed where the potentials put them, and those tagged 2 moved as one body. The undoped stacks' and crystalline oxides' values were calculated beforehand in our DFT code, with the same PAW files. A threshold shift is the vacuum step of a blank, which is the same stack with a layer of HfO₂, less this stack's. The learned potential is poor for open 4f shells, so it melted La in place of Pm, and only the DFT relaxation tells the two apart. There Pm is trivalent, with its 4f electrons held in the core, so their levels are left out of the gap.", "check_against_measurements": "This method missed its check: for six elements, differences between mean shifts were 0.32 V off, where 0.25 was allowed and predicting no change gives 0.44. That supports a large change's direction, and not its size. The other quantities are unchecked. No measured shift was compared for Pm. No measured shift was compared for W.", "limits": "There is no silicon channel, gate metal or fixed charge, and the layer was put at the interface by hand. The potentials have no explicit long-range electrostatics. PET-MAD's energies favour large dipoles more than r²SCAN's do, so it probably exaggerates differences between layers. The slab's free faces can set its gap. The melt's height is fixed by an assumed volume for each oxide, which the added thickness mostly repeats.", "note": "This is one small glass. Its step scatters from glass to glass by 0.6 to 1.2 V, depending on the layer, so only the mean of many is a prediction. A state's shares are as our DFT code divides it among the atoms, and another division would give other shares.", "caution": "Some of these results are doubtful; see the notes after them.", "zero_of_the_shifts": "The blank only adds HfO₂ to HfO₂, which should shift nothing, yet its vacuum step lies 0.26 ± 0.05 V from that of the stack with no layer, for an unknown cause. So the zero of these shifts is unsure by about that much, and those from the blank were mostly more negative than the measured ones.", "threshold_shift_of_all_cells_V": {"mean": -0.418, "standard_error": 0.075, "cells": 128, "mean_from_the_stack_with_no_layer": -0.153}, "r2SCAN": {"vacuum_step_hafnia_less_silica_eV": -0.734, "slab_gap_eV": 3.482, "highest_filled_state_shares": {"O": 0.95, "Si": 0.0, "Hf": 0.03, "Pm": 0.02, "W": 0.0}, "lowest_empty_state_shares": {"O": 0.41, "Si": 0.02, "Hf": 0.01, "Pm": 0.03, "W": 0.53}, "threshold_shift_V": -0.694, "largest_force_left_eV_per_angstrom": 0.138, "dopants": {"Pm": {"effective_coordination_number": 5.71, "oxygen_bond_angstrom": 2.396, "share_of_its_oxygens_on_Si": 0.38, "share_of_its_oxygens_on_Hf": 0.48}, "W": {"effective_coordination_number": 4.44, "oxygen_bond_angstrom": 1.827, "share_of_its_oxygens_on_Si": 0.33, "share_of_its_oxygens_on_Hf": 0.0}}, "Si_O_Si_bridges": 41, "oxygens_on_one_Si": 14, "O_O_bonds": 0}, "structure_from_the_learned_potentials": {"cell_angstrom": [10.5, 10.5, 30.0], "elements": "O Si Si Si O O O Si O O O Si Si O Si O Si Si Si O Si O O Si O O O Si Si O O O O O Si O O Si O O Si O O O O Si O O Si O O O O Si O Si O O O Si Si O O Si O O O O O O O O O O O O O O O Hf O O O Hf O O O Hf O O Hf O Hf O O O O Hf O O O Hf O O Hf O O Hf Hf Hf O O O Hf O Hf O O O O O Hf Hf Hf Hf O O O Hf Hf O O Hf O O O Hf Hf Hf O Hf O O O O O O O O O Pm O O O Pm W O Pm O Pm W O Pm O O O Pm", "tags": "00111100000110111001000110100110001110100111110011010100111110001101111012212111111212121221211121122221122121122121221212122111122212221121222111111111111111111111111", "positions_angstrom": [[3.377, 3.662, 6.1], [4.443, 4.417, 7.084], [6.915, 6.258, 9.253], [2.221, 0.806, 11.247], [1.18, 0.112, 17.124], [9.931, 6.13, 11.573], [4.053, 10.207, 8.549], [3.452, 9.07, 7.546], [10.32, 10.194, 5.914], [0.429, 7.787, 7.197], [9.6, 4.135, 7.412], [3.142, 9.444, 13.326], [4.76, 10.104, 10.047], [0.727, 4.237, 5.457], [2.732, 3.587, 12.171], [1.911, 10.029, 12.252], [9.481, 7.39, 10.664], [1.226, 7.245, 8.546], [0.24, 4.218, 8.53], [3.843, 6.133, 10.658], [5.361, 7.169, 7.029], [0.87, 9.965, 8.369], [9.397, 2.346, 5.423], [4.264, 4.255, 14.748], [0.974, 1.037, 10.219], [4.699, 8.564, 6.642], [9.803, 3.776, 12.749], [9.644, 3.925, 5.825], [10.428, 0.563, 9.044], [2.465, 9.528, 14.782], [9.003, 0.227, 9.79], [4.219, 6.012, 6.962], [7.773, 5.666, 8.056], [6.551, 6.678, 6.037], [8.503, 3.753, 13.814], [5.797, 7.121, 12.276], [10.191, 3.91, 10.036], [0.819, 9.331, 6.869], [3.757, 0.718, 10.725], [2.749, 7.837, 8.384], [1.814, 3.294, 6.303], [8.038, 6.967, 10.108], [2.106, 2.102, 12.207], [7.967, 0.236, 12.44], [10.331, 0.898, 15.038], [4.337, 7.393, 11.605], [6.019, 4.172, 6.692], [0.948, 5.666, 8.642], [7.97, 10.166, 10.95], [6.416, 10.248, 10.284], [9.992, 1.498, 7.791], [8.961, 8.772, 11.382], [1.41, 1.772, 5.893], [4.488, 4.728, 10.071], [2.364, 9.515, 6.418], [7.235, 5.285, 6.547], [4.416, 8.647, 10.603], [1.573, 4.615, 11.718], [0.298, 7.794, 9.803], [10.465, 4.6, 11.514], [10.201, 10.487, 16.428], [4.112, 3.984, 8.609], [5.928, 7.349, 8.556], [10.37, 1.303, 6.209], [6.084, 5.082, 10.005], [5.226, 3.02, 15.199], [1.483, 3.366, 7.901], [9.031, 6.685, 16.636], [3.342, 7.89, 12.796], [8.806, 0.323, 17.191], [3.007, 3.794, 13.753], [8.346, 4.826, 5.43], [6.772, 6.759, 18.734], [3.404, 5.452, 22.759], [10.403, 0.201, 22.756], [5.186, 9.431, 15.806], [6.902, 7.979, 22.569], [6.036, 3.996, 18.015], [0.741, 5.301, 15.871], [3.282, 2.987, 20.473], [5.224, 6.776, 20.936], [4.983, 5.385, 13.859], [1.57, 4.073, 20.459], [10.404, 3.978, 24.145], [1.732, 1.542, 20.901], [8.652, 2.684, 24.516], [8.746, 6.895, 20.835], [1.653, 1.315, 23.039], [7.383, 2.722, 13.431], [5.152, 7.937, 24.525], [3.404, 3.976, 24.142], [1.297, 7.6, 17.038], [5.155, 1.314, 23.039], [1.49, 6.874, 20.694], [5.193, 4.103, 20.659], [5.132, 0.996, 17.212], [3.402, 2.725, 22.556], [1.569, 0.268, 19.224], [3.472, 4.525, 16.136], [1.657, 5.124, 24.576], [3.403, 0.198, 22.753], [8.653, 6.57, 23.056], [1.652, 2.684, 24.51], [6.941, 1.511, 19.081], [4.354, 2.897, 17.218], [8.654, 10.381, 24.573], [10.404, 5.454, 22.764], [8.657, 0.289, 19.304], [10.402, 9.234, 24.152], [5.178, 5.544, 19.211], [10.383, 1.496, 19.089], [5.153, 2.683, 24.511], [10.396, 2.729, 22.558], [6.963, 8.056, 20.397], [5.154, 5.123, 24.575], [10.337, 8.186, 20.57], [10.394, 7.981, 22.57], [8.65, 7.938, 24.531], [8.408, 4.035, 19.958], [6.902, 2.727, 22.557], [10.33, 9.429, 19.009], [8.653, 1.317, 23.042], [6.866, 2.906, 20.498], [5.155, 6.566, 23.053], [6.905, 3.976, 24.144], [8.652, 1.654, 20.955], [5.086, 1.531, 20.889], [1.785, 9.361, 20.626], [3.465, 10.289, 16.46], [3.403, 9.232, 24.148], [6.905, 5.452, 22.761], [1.654, 10.379, 24.57], [10.279, 3.102, 20.26], [5.152, 10.379, 24.571], [1.65, 7.938, 24.523], [8.655, 5.125, 24.577], [5.204, 0.336, 19.207], [3.422, 8.16, 20.387], [6.903, 9.232, 24.151], [0.273, 7.411, 14.071], [1.653, 6.567, 23.053], [6.904, 0.199, 22.756], [3.401, 7.977, 22.568], [8.538, 9.396, 20.782], [9.09, 3.645, 15.313], [10.42, 4.049, 18.338], [3.365, 1.686, 18.897], [3.41, 9.681, 18.483], [4.429, 10.398, 13.197], [2.937, 1.768, 16.086], [10.096, 9.586, 13.486], [5.112, 9.269, 20.531], [9.829, 9.013, 15.78], [3.674, 6.86, 18.872], [8.309, 4.572, 17.519], [6.588, 6.535, 13.948], [7.445, 8.107, 14.129], [1.062, 2.945, 15.377], [4.028, 3.657, 11.207], [6.175, 0.953, 14.167], [0.152, 7.004, 15.831], [6.92, 9.488, 18.799], [7.14, 8.477, 16.69], [6.334, 6.408, 15.712], [7.892, 5.334, 13.606], [3.555, 4.184, 18.712], [1.7, 5.556, 18.499]]}, "structure_after_r2SCAN": {"cell_angstrom": [10.5, 10.5, 30.0], "elements": "O Si Si Si O O O Si O O O Si Si O Si O Si Si Si O Si O O Si O O O Si Si O O O O O Si O O Si O O Si O O O O Si O O Si O O O O Si O Si O O O Si Si O O Si O O O O O O O O O O O O O O O Hf O O O Hf O O O Hf O O Hf O Hf O O O O Hf O O O Hf O O Hf O O Hf Hf Hf O O O Hf O Hf O O O O O Hf Hf Hf Hf O O O Hf Hf O O Hf O O O Hf Hf Hf O Hf O O O O O O O O O Pm O O O Pm W O Pm O Pm W O Pm O O O Pm", "tags": "00111100000110111001000110100110001110100111110011010100111110001101111012212111111212121221211121122221122121122121221212122111122212221121222111111111111111111111111", "positions_angstrom": [[3.377, 3.662, 6.1], [4.443, 4.417, 7.084], [6.938, 6.284, 9.258], [2.294, 0.889, 11.157], [1.383, 0.189, 16.857], [9.862, 6.112, 11.535], [4.053, 10.207, 8.549], [3.452, 9.07, 7.546], [10.32, 10.194, 5.914], [0.429, 7.787, 7.197], [9.6, 4.135, 7.412], [3.219, 9.531, 13.219], [4.809, 10.158, 10.018], [0.727, 4.237, 5.457], [2.679, 3.672, 12.1], [1.999, 10.105, 12.146], [9.492, 7.428, 10.683], [1.226, 7.245, 8.546], [0.24, 4.218, 8.53], [3.832, 6.196, 10.554], [5.361, 7.169, 7.029], [0.87, 9.965, 8.369], [9.397, 2.346, 5.423], [4.058, 4.532, 14.626], [1.005, 1.075, 10.173], [4.699, 8.564, 6.642], [9.769, 3.75, 12.675], [9.644, 3.925, 5.825], [10.428, 0.563, 9.044], [2.529, 9.595, 14.663], [9.024, 0.254, 9.806], [4.219, 6.012, 6.962], [7.773, 5.666, 8.056], [6.551, 6.678, 6.037], [8.508, 3.794, 13.757], [5.847, 7.067, 12.099], [10.13, 3.891, 9.995], [0.819, 9.331, 6.869], [3.834, 0.814, 10.661], [2.749, 7.837, 8.384], [1.814, 3.294, 6.303], [8.061, 7.064, 10.045], [2.141, 2.165, 12.115], [8.028, 0.289, 12.444], [10.608, 1.193, 14.809], [4.373, 7.426, 11.514], [6.019, 4.172, 6.692], [0.948, 5.666, 8.642], [7.985, 10.188, 10.966], [6.456, 10.288, 10.268], [9.992, 1.498, 7.791], [8.99, 8.821, 11.386], [1.41, 1.772, 5.893], [4.499, 4.773, 10.047], [2.364, 9.515, 6.418], [7.235, 5.285, 6.547], [4.459, 8.704, 10.551], [1.532, 4.652, 11.554], [0.319, 7.801, 9.812], [10.417, 4.601, 11.46], [10.418, 10.69, 16.107], [4.112, 3.984, 8.609], [5.928, 7.349, 8.556], [10.37, 1.303, 6.209], [6.1, 5.099, 9.991], [5.148, 3.367, 14.98], [1.483, 3.366, 7.901], [9.141, 6.879, 16.134], [3.438, 7.983, 12.721], [9.068, 0.601, 16.891], [2.869, 3.961, 13.667], [8.346, 4.826, 5.43], [7.035, 6.94, 18.371], [3.636, 5.705, 22.378], [10.635, 0.454, 22.375], [5.293, 9.497, 15.728], [7.135, 8.232, 22.188], [6.311, 4.136, 17.883], [0.679, 5.52, 14.864], [3.519, 3.238, 20.137], [5.454, 7.044, 20.56], [4.72, 5.774, 13.859], [1.769, 4.318, 20.042], [10.636, 4.231, 23.764], [1.936, 1.815, 20.538], [8.884, 2.937, 24.136], [8.963, 7.118, 20.466], [1.885, 1.568, 22.658], [7.43, 2.689, 13.494], [5.384, 8.19, 24.144], [3.636, 4.23, 23.761], [1.423, 7.516, 16.55], [5.387, 1.567, 22.658], [1.719, 7.105, 20.23], [5.43, 4.368, 20.401], [5.338, 1.24, 16.76], [3.634, 2.979, 22.175], [1.768, 0.468, 18.932], [3.262, 4.714, 16.036], [1.889, 5.378, 24.195], [3.635, 0.452, 22.372], [8.885, 6.823, 22.675], [1.885, 2.937, 24.129], [7.17, 1.697, 18.707], [4.437, 3.085, 16.948], [8.886, 10.634, 24.192], [10.636, 5.707, 22.383], [8.879, 0.517, 18.933], [10.634, 9.487, 23.771], [5.403, 5.763, 18.911], [10.636, 1.764, 18.695], [5.385, 2.936, 24.13], [10.628, 2.982, 22.177], [7.202, 8.301, 20.028], [5.386, 5.376, 24.194], [10.56, 8.395, 20.207], [10.626, 8.234, 22.189], [8.883, 8.191, 24.15], [8.729, 4.248, 19.515], [7.134, 2.98, 22.176], [10.563, 9.683, 18.712], [8.885, 1.57, 22.661], [7.088, 3.163, 20.063], [5.388, 6.819, 22.672], [7.137, 4.229, 23.763], [8.887, 1.91, 20.566], [5.356, 1.783, 20.5], [1.991, 9.598, 20.355], [3.526, 10.465, 16.204], [3.636, 9.486, 23.767], [7.137, 5.706, 22.38], [1.887, 10.632, 24.189], [10.529, 3.301, 19.919], [5.384, 10.632, 24.19], [1.883, 8.191, 24.142], [8.887, 5.378, 24.196], [5.465, 0.555, 18.824], [3.647, 8.424, 19.998], [7.136, 9.485, 23.77], [0.337, 7.852, 13.568], [1.886, 6.82, 22.672], [7.136, 0.452, 22.375], [3.633, 8.23, 22.187], [8.749, 9.626, 20.425], [9.076, 3.831, 15.269], [10.771, 4.301, 17.649], [3.656, 1.898, 18.598], [3.571, 9.897, 18.232], [4.473, 10.54, 13.186], [3.003, 1.971, 15.959], [10.224, 9.996, 13.228], [5.353, 9.525, 20.157], [9.976, 9.267, 15.422], [3.928, 7.104, 18.496], [8.453, 4.922, 17.241], [6.533, 6.528, 13.848], [7.323, 8.106, 14.024], [0.969, 3.305, 15.59], [4.041, 3.755, 11.224], [6.109, 1.123, 14.291], [0.237, 7.19, 15.259], [7.162, 9.673, 18.406], [7.178, 8.442, 16.422], [6.438, 6.304, 15.645], [7.799, 5.303, 13.419], [3.801, 4.443, 18.451], [1.992, 5.815, 18.18]]}, "notes_on_the_results": {"known_limit": "Where our DFT code holds a lanthanide's 4f shell in the core, it uses pslibrary's PAW files with an added f projector. That projector was set by agreement with VASP, so a repeat in VASP isn't wholly independent. "}, "run_times": ["melt and quench of 2 cells with the learned potential PET-MAD, 64 runs (167 atoms): 3,200 to 5,192 s each on 4 vCPUs (AMD EPYC, Intel Xeon).", "r²SCAN relaxation in our DFT code, 128 runs (167 atoms): 168 to 844 s each on 16 vCPUs (AMD EPYC, Intel Xeon).", "HSE06 single point in our DFT code, 4 runs (167 atoms): 476 to 1,114 s each on 16 vCPUs (AMD EPYC, Intel Xeon)."]}